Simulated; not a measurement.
{"formula": "Ti3ZnAl2", "space_group": "Cmmm", "property": "plasma frequency and Fermi velocity", "method": {"name": "r²SCAN", "program": "The DFT code and BoltzTraP2 26.3.1", "known_error": "In our tests on 28 metals, its plasma frequencies missed the measured ones by 13% in the median and were mostly too high, most of all in the magnets Fe and FeSn, at 1.7 and 2.6 times the measured."}, "notes": ["BoltzTraP2 interpolated the bands from 1224 irreducible k-points. The sums over the Fermi surface are at 300 K, without spin–orbit coupling. The plasma frequency is Drude's, unscreened. All electrons are taken to have one mean free path λ, which isn't calculated. Correlations that make electrons heavier are left out.", "These are the figures of the magnetic order that is given, and can change much with that order.", "The remaining notes are on the crystal's structure and ground state.", "r²SCAN can give a metal moments that are too large, or that the real one lacks, and can choose the wrong order."], "values": {"plasma_frequency_eV": 3.64, "rms_fermi_velocity_1e5_m_per_s": 5.06, "resistivity_times_mean_free_path_1e-16_ohm_m2": 20.0, "lowest_plasma_frequency_eV": 2.55, "highest_plasma_frequency_eV": 4.17, "resistivity_times_mean_free_path_along_best_axis_1e-16_ohm_m2": 15.6, "resistivity_times_mean_free_path_along_worst_axis_1e-16_ohm_m2": 34.9}, "structure": {"cell": {"a": 3.931, "b": 11.793, "c": 4.136}, "sites": [["Ti", "2a", 0, 0, 0], ["Ti", "4i", 0, 0.3337, 0], ["Zn", "2c", 0.5, 0, 0.5], ["Al", "4j", 0, 0.1645, 0.5]], "relaxed_in": "r²SCAN", "starting_structure": "a calculated one from the Alexandria database"}, "ground_state": {"method": "r²SCAN", "program": "dft", "energy_above_hull_meV_per_atom": 0, "magnetic_order": "antiferromagnetic"}, "notes_on_the_results": {"notes": ["The plasma frequency is 4.17 eV along a, 3.98 along b and 2.55 along c, with a root mean square of 3.64. On their own k-mesh, these sums have 0.32 states per eV and atom at the Fermi level.", "The resistivity times λ is 15.6 × 10⁻¹⁶ Ω m² along a, 17.5 along b and 34.9 along c, with a harmonic mean of 20.0."]}, "run_times": {"this_property": ["r²SCAN single point with band energies, 8 runs (12 atoms, 432 k-points, spin-polarised): from 16 s (bands at 81 k-points) to 38 s (bands at 612 k-points) on 16 vCPUs (AMD EPYC), summing to 3.4 min.", "BoltzTraP2, band interpolation and Boltzmann transport, 4 runs (12 atoms, 18 bands): from 6 s (201 irreducible k-points) to 13 s (1,224 irreducible k-points) on 4 vCPUs (Intel Xeon), summing to 35 s.", "Together these used 57 vCPU-minutes."]}}